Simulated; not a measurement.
{"formula": "Er3CuSnS7", "space_group": "P6_3", "property": "point defect", "of": {"defect": "Mg on Cu's site"}, "method": {"name": "r²SCAN supercell at one k-point, searched from several starting structures in PBEsol, corrected for its size, and set against HSE06's band edges", "program": "VASP 6.6.1, with our DFT code for the band edges and the permittivity, and pydefect 0.10.1 for the correction"}, "notes": ["Charges from +1 to −1 were calculated, in a supercell of 48 atoms whose images lie 9.6 Å apart. There, at one mean-value k-point, away from Γ, VASP relaxed ten defect structures with PBEsol, and then, with r²SCAN, the best at each charge that the defect held. A relaxation stops, often at its first step in the second functional, once it is predicted to gain under 4 meV more in the first or 8 meV in the second, and that gain is counted. One that runs out of steps may have up to 50 meV left. The size correction (after Kumagai and Oba) uses a static permittivity of 14.8 to 16.1 by axis.", "This Mg has its usual valence at a charge of +1, so at −1 the last electrons may be trapped on the host's atoms beside it, or lie in its own 3s shell. Only the nearest neighbours are listed, so longer bonds may be left out. HSE06 often makes so wide a gap too narrow, by a few tenths of an eV or, in the widest, by over 2 eV, so levels may lie further from one edge or both than is given, and one just inside the true gap may be missed. The edges' error also passes into the formation energies of charged states, and of those with a shallow or localised carrier.", "The remaining notes are on the crystal's structure and ground state.", "Er is calculated as trivalent, with its 4f electrons held in the core, so their moment and levels are left out. Its PAW file is pslibrary's, regenerated with an added f projector that was set by agreement with VASP.", "r²SCAN puts Cu's and Ag's filled d levels too high, so such a compound's gap is typically 0.6 to 1.1 eV too narrow, and can close.", "The ground state's values with spin–orbit coupling are our DFT code's without it, plus the changes that VASP finds in r²SCAN, since our DFT code can't add it with our PAW files that hold 4f electrons in the core."], "caution": "Some of these results are doubtful; see the notes after them.", "structure": {"cell": {"a": 9.634, "c": 6.234}, "sites": [["Er", "6c", 0.1553, 0.3604, 0], ["Cu", "2a", 0, 0, 0.1217], ["Sn", "2b", "1/3", "2/3", 0.4358], ["S", "2b", "1/3", "2/3", 0.8182], ["S", "6c", 0.0817, 0.5592, 0.2521], ["S", "6c", 0.1191, 0.2628, 0.5859]], "relaxed_in": "r²SCAN", "starting_structure": "a calculated one from the Materials Project"}, "values": {"host_band_gap_eV": 2.48, "stable_charges": [1, -1], "further_charges_may_be_stable": true, "transition_levels": [{"charges": "+1/-1", "above_valence_band_eV": 2.06, "below_conduction_band_eV": 0.42}], "formation_energy_with_fermi_level_at_valence_band_top_eV": {"+1": -0.29, "-1": 3.84}, "formation_energy_with_fermi_level_in_mid_gap_eV": 0.96, "growth_for_these_energies": {"favours_the_defect": "most", "chemical_potentials_from_elements_at_0_K_eV": {"Mg": -3.08, "Cu": -0.34}, "in_equilibrium_with": ["the phases into which the crystal would decompose, in its place", "solid SnS₂ from the Materials Project", "solid Cu₃SnS₄ from Alexandria", "solid Cu₂MgSn₃S₈ (structure by analogy)"]}}, "ground_state": {"method": "r²SCAN", "program": "our DFT code", "energy_above_hull_meV_per_atom": 31, "magnetic_order_without_4f_moments": "none"}, "notes_on_the_results": {"notes": ["Aligned by the mean electrostatic potential, HSE06's valence-band top lies 0.52 eV below r²SCAN's, and its conduction-band bottom 0.17 eV above r²SCAN's, whose gap is 1.80 eV with the supercell's settings. These values leave out spin–orbit coupling, which narrows the ground state's gap by 0.02 eV. The 4f electrons of Er are held in the core, so any band edge, level or trapping that they would bring is left out. Unless it is said below, a deep level stays put while those edges move, so its depth changes by that edge's shift.", "The level (+1/−1) takes more than one electron at once, but there the charge 0 lies 0.04 eV higher with its electron self-trapped (and its self-interaction taken out), so near that a negative U isn't shown.", "At a charge of +1, it has 6 S at 2.43 to 2.87 Å and 1 Cu at 2.65 Å, where Cu had 3 S at 2.21 Å, and lies 1.0 Å off the site. At a charge of −1, it has 6 S at 2.43 to 2.80 Å and 1 Cu at 2.69 Å, where Cu had 3 S at 2.21 Å, and lies 1.1 Å off the site.", "These energies put the crystal 31 meV per atom above its competing phases of other formulas, so it is taken as level with them, which narrows the chemical potentials' range or fixes them.", "The following capture's numbers are only for information, and aren't settled, since one of its two states is never stable. At a charge of 0 the defect can capture a hole from the valence-band top, which frees 2.11 eV. The atoms then move, by 2.6 amu^½ Å in mass-weighted distance, and give 0.55 eV to phonons, so the emission peaks at 1.56 eV. Of that relaxation, 0.11 eV is the correction for the cell's size, mostly for the ions' polarisation beyond it. The motion and its forces are only those within the cell. By the forces that set off that motion, the phonons' mean energy is 33 meV, and so the Huang–Rhys factor is 17. That makes the band 0.31 eV wide at half its height in the cold, and 0.42 eV at 300 K. The two states' parabolas cross 1.1 eV up, which is the classical barrier to capture without light. Any error in HSE06's gap passes into these energies. This capture is at the level (+1/0), 2.11 eV above the valence-band top and 0.38 eV below the conduction-band bottom. That isn't among the levels above, since the state at a charge of 0 misses being stable by 0.04 eV where it comes nearest. In that state the electron traps itself. 30% of its orbital is on one Sn, with 41% in all on four S nearby. The Sn's 4 bonds to S, of 2.39 Å, lengthen by between 0.08 and 0.18 Å.", "With the Fermi level at the valence-band top, the formation energy is 1.82 eV at a charge of 0. By these runs that charge is never stable.", "With the Fermi level less than 0.29 eV above the valence-band top its energy is below zero, so it would form until it had pushed the Fermi level back."], "on_the_method": {"known_error": "Twenty donors' levels were 0.15 eV from measured ones on average, but the seven deeper than 0.1 eV were 0.4 off and the worst 1.4; formation energies were 0.5 eV off for Schottky and Frenkel pairs, nearly all in halides, and a like calculation of neutral oxygen vacancies was 0.8 eV off."}}, "run_times": {"this_property": ["Our DFT code, r²SCAN single point (24 atoms, 36 k-points): 29 s on 4 vCPUs (Intel Xeon).", "Our DFT code, HSE06 single point with band energies (24 atoms, 36 k-points, bands at 2 k-points): 4.6 min on 16 vCPUs (AMD EPYC).", "Our DFT code, r²SCAN single point with band energies (24 atoms, 45 k-points, bands at 4 k-points): 57 s on 4 vCPUs (Intel Xeon).", "Our DFT code, r²SCAN DFPT Γ-point phonons, permittivity and Born charges with their ground state (24 atoms, 45 k-points, 288-point k-mesh for the field's response in a reduced basis): 19 min on 16 vCPUs (AMD EPYC).", "pydefect, finite-size charge corrections, 12 runs: 2 to 3 s each on 4 vCPUs (AMD EPYC), summing to 27 s.", "Its runs, timed or not, include those on the perfect crystal, and any on an element, but not those behind its hull of competing phases."]}}